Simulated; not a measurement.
{"formula": "CuV2(PO4)3", "space_group": "C2", "property": "electric field gradients and quadrupole couplings", "method": {"name": "r²SCAN+U (U = 1 eV on V)", "program": "dft", "known_error": "In our tests on 74 crystals, none a known magnet or with a U, 83 quadrupole couplings lay typically 10% from the measured ones, but small ones can be far off, and in four salts with nearly degenerate d orbitals Fe's Mössbauer splittings were mostly 1.6 to 3 times too large."}, "notes": ["The gradients are for atoms at rest. Vzz is the tensor's principal value of largest size. A coupling is the size of eQVzz/h, for the isotope's tabulated quadrupole moment Q (Stone, IAEA, INDC(NDS)-0833, 2021). A site's number counts its element's sites in the structure's order.", "The gradients are those of the magnetic state, whose order, uneven filling of the orbitals or slight distortion can give a site a gradient or an asymmetry that the structure's symmetry forbids. Where it makes a site's atoms differ, the largest is given. An NQR line leaves out the hyperfine field of that order, which would split it.", "The remaining notes are on the crystal's structure and ground state.", "r²SCAN binds monovalent Cu in oxides too weakly against divalent Cu and the metal, by about 0.1 eV for each Cu atom in our test against measurement. So it makes Cu₂O unstable against CuO and Cu, though the real one is stable.", "r²SCAN+U can choose the wrong magnetic order, or give one to a crystal that really has none.", "With a U, an order of the d orbitals can distort a crystal far more than it really does."], "caution": "Some of these results are doubtful; see the notes after them.", "values": {"sites": {"Cu": {"Vzz_1e21_V_per_m2": 12.6, "asymmetry": 0.77, "Vzz_axis": "towards a neighbouring O", "isotope": "63Cu", "quadrupole_coupling_size_MHz": 67.0, "highest_NQR_line_MHz": 36.6}, "V1": {"Vzz_1e21_V_per_m2": -7.91, "asymmetry": 0.17, "isotope": "51V", "quadrupole_coupling_size_MHz": 9.95, "highest_NQR_line_MHz": 2.13}, "V2": {"Vzz_1e21_V_per_m2": -9.36, "asymmetry": 0.44, "isotope": "51V", "quadrupole_coupling_size_MHz": 11.8, "highest_NQR_line_MHz": 2.47}, "P1": {"Vzz_1e21_V_per_m2": 1.49, "asymmetry": 0.2}, "P2": {"Vzz_1e21_V_per_m2": 0.9, "asymmetry": 0.71}, "P3": {"Vzz_1e21_V_per_m2": -0.77, "asymmetry": 0.86}, "P4": {"Vzz_1e21_V_per_m2": 1.38, "asymmetry": 0.61}, "O1": {"Vzz_1e21_V_per_m2": 10.1, "asymmetry": 0.2, "isotope": "17O", "quadrupole_coupling_size_MHz": 6.28, "highest_NQR_line_MHz": 1.87}, "O2": {"Vzz_1e21_V_per_m2": 9.82, "asymmetry": 0.16, "isotope": "17O", "quadrupole_coupling_size_MHz": 6.08, "highest_NQR_line_MHz": 1.81}, "O3": {"Vzz_1e21_V_per_m2": 10.2, "asymmetry": 0.16, "isotope": "17O", "quadrupole_coupling_size_MHz": 6.31, "highest_NQR_line_MHz": 1.88}, "O4": {"Vzz_1e21_V_per_m2": 9.92, "asymmetry": 0.07, "isotope": "17O", "quadrupole_coupling_size_MHz": 6.14, "highest_NQR_line_MHz": 1.84}, "O5": {"Vzz_1e21_V_per_m2": 9.12, "asymmetry": 0.61, "isotope": "17O", "quadrupole_coupling_size_MHz": 5.65, "highest_NQR_line_MHz": 1.59}, "O6": {"Vzz_1e21_V_per_m2": 9.22, "asymmetry": 0.57, "isotope": "17O", "quadrupole_coupling_size_MHz": 5.71, "highest_NQR_line_MHz": 1.62}, "O7": {"Vzz_1e21_V_per_m2": 9.88, "asymmetry": 0.11, "isotope": "17O", "quadrupole_coupling_size_MHz": 6.12, "highest_NQR_line_MHz": 1.83}, "O8": {"Vzz_1e21_V_per_m2": 9.91, "asymmetry": 0.12, "isotope": "17O", "quadrupole_coupling_size_MHz": 6.14, "highest_NQR_line_MHz": 1.84}, "O9": {"Vzz_1e21_V_per_m2": 9.31, "asymmetry": 0.44, "isotope": "17O", "quadrupole_coupling_size_MHz": 5.76, "highest_NQR_line_MHz": 1.67}, "O10": {"Vzz_1e21_V_per_m2": 9.38, "asymmetry": 0.55, "isotope": "17O", "quadrupole_coupling_size_MHz": 5.81, "highest_NQR_line_MHz": 1.66}, "O11": {"Vzz_1e21_V_per_m2": 9.37, "asymmetry": 0.74, "isotope": "17O", "quadrupole_coupling_size_MHz": 5.8, "highest_NQR_line_MHz": 1.6}, "O12": {"Vzz_1e21_V_per_m2": 9.23, "asymmetry": 0.8, "isotope": "17O", "quadrupole_coupling_size_MHz": 5.71, "highest_NQR_line_MHz": 1.56}}}, "structure": {"cell": {"a": 14.668, "b": 8.534, "c": 8.323, "beta": 124.48}, "sites": [["Cu", "4c", 0.2491, 0, 0.2491], ["V", "4c", 0.1077, 0.4919, 0.3264], ["V", "4c", 0.1077, 0.9896, 0.824], ["P", "2a", 0, 0.2001, 0], ["P", "2b", 0, 0.2812, 0.5], ["P", "4c", 0.1445, 0.6334, 0.993], ["P", "4c", 0.1453, 0.8499, 0.4947], ["O", "4c", 0.0337, 0.898, 0.3142], ["O", "4c", 0.0351, 0.5817, 0.8111], ["O", "4c", 0.06, 0.1813, 0.6844], ["O", "4c", 0.0636, 0.2969, 0.1842], ["O", "4c", 0.0873, 0.0897, 0.0097], ["O", "4c", 0.0897, 0.3874, 0.5155], ["O", "4c", 0.1566, 0.5861, 0.18], ["O", "4c", 0.1571, 0.9037, 0.6815], ["O", "4c", 0.1583, 0.8127, 0.002], ["O", "4c", 0.16, 0.6719, 0.5126], ["O", "4c", 0.2343, 0.9261, 0.4759], ["O", "4c", 0.2364, 0.5593, 0.9787]], "relaxed_in": "r²SCAN+U (U = 1 eV on V)", "starting_structure": "a calculated one from the Materials Project"}, "ground_state": {"method": "r²SCAN+U", "program": "dft", "energy_above_hull_meV_per_atom": 24, "magnetic_order": "ferrimagnetic"}, "notes_on_the_results": {"notes": ["By Löwdin's projections, Cu's d orbitals hold 9.49 electrons, and dxy + dx²−y² − (dxz + dyz)/2 − dz² is +0.39, with z along the axis of Vzz. These counts move charge from anions to cations, so they compare only between sites with like neighbours, and to about 0.03 electron. A positive imbalance makes Vzz more positive, but uneven p orbitals, which aren't counted, often outweigh it.", "At V1, V2, P1, P2, P3, P4, O1, O2, O3, O4, O5, O6, O7, O8, O9, O10, O11 and O12, a coarser mesh of k-points may change the gradient by up to a quarter, or by 0.04 × 10²¹ V/m² where it is small.", "Where the asymmetry is near 1, Vzz's sign and axis say little.", "The remaining notes are on the crystal's structure and ground state.", "The crystal's relaxation began in space group R-3c with 36 atoms in the primitive cell, and didn't keep that symmetry.", "The electrons with a U may settle in several states, and this is the lowest that a search found in this cell.", "The crystal comes out as a metal with its U, which suits insulators: a U favours moments, and an order of charges or orbitals that would open a gap can be missed."]}, "run_times": {"this_property": ["r²SCAN+U single point with electric field gradients, 2 runs (36 atoms, spin-polarised): 2.9 min (5×5×5 k-mesh) and 4.9 min (252 k-points) on 16 vCPUs (AMD EPYC).", "r²SCAN+U single point (36 atoms, 6×6×6 k-mesh, spin-polarised): 5.3 min on 16 vCPUs (AMD EPYC).", "Together these used 3.5 vCPU-hours."]}}